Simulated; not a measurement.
{"formula": "LiHfNiGa", "space_group": "F-43m", "property": "effective masses", "method": {"name": "r²SCAN without spin–orbit coupling or phonons, as the bare bands' conductivity masses, averaged over each edge's carriers at 300 K", "program": "The DFT code and BoltzTraP2 26.3.1", "known_error": "We have no test on the edges of a gap that may lie between d levels, whose masses depend strongly on the functional."}, "notes": ["The distance to the next band is the least at one k-point, among the states within 0.1 eV of the edge.", "Coordinates of k are in the reciprocal axes of the conventional cell.", "The remaining notes are on the crystal's structure and ground state.", "In an intermetallic compound, boride, carbide or silicide of a transition metal, the gap in r²SCAN can be too wide as well as too narrow."], "values": {"electron_mass_mₑ": 1.0, "electron_density_of_states_mass_mₑ": 4.7, "effective_density_of_conduction_states_at_300_K_per_cm3": 2.6e+20, "conduction_bottom_at": "near k = (0.83, 0, 0)", "distance_to_the_next_conduction_band_eV": 1.56, "hole_mass_mₑ": 0.69, "hole_density_of_states_mass_mₑ": 3.8, "effective_density_of_valence_states_at_300_K_per_cm3": 1.9e+20, "valence_top_at": "near k = (0.32, 0.32, 0)", "distance_to_the_next_valence_band_eV": 0.44}, "structure": {"cell": {"a": 6.034}, "sites": [["Li", "4a", 0, 0, 0], ["Hf", "4c", 0.25, 0.25, 0.25], ["Ni", "4b", 0.5, 0.5, 0.5], ["Ga", "4d", 0.75, 0.75, 0.75]], "relaxed_in": "r²SCAN", "starting_structure": "a calculated one from the Alexandria database"}, "ground_state": {"method": "r²SCAN", "program": "dft", "energy_above_hull_meV_per_atom": 0, "magnetic_order": "none"}, "run_times": {"this_property": ["r²SCAN single point with band energies, 6 runs (4 atoms, 6×6×6 k-mesh): from 7 s (bands at 45 k-points) to 18 s (bands at 320 k-points) on 4 vCPUs (Intel Xeon), summing to 78 s.", "BoltzTraP2, band interpolation and Boltzmann transport (4 atoms, 4 bands, 706 irreducible k-points): 55 s on 4 vCPUs (AMD EPYC).", "Together these used 8.9 vCPU-minutes."]}}